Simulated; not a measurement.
{"material": "amorphous B₈₀C₂₀ at 1.972 g/cm³", "nominal_atomic_percent": {"B": 80.0, "C": 20.0}, "how_its_cells_were_made": "Learned potentials (NEPs) cooled 6 melts of about 100 atoms (starting temperature 2800 to 3000 K) at 6.2 to 26 K/ps, at the stated density. Of several coolings of each, the amorphous one of lowest energy was annealed by the learned potential PET-MAD. The amorphous ones were 6 from NEP89. VASP, in r²SCAN+rVV10 without spin, then relaxed each glass's atoms at 0 K. Springs hindered gas molecules from forming while it was hot, and where there is Si they also hinder any O from bonding to C or H. The density is an input. So fast a quench leaves far more dangling bonds than a real film has, and the composition may really crystallise or unmix.", "cell": "Number 3 of 6. One cell's values scatter about the glass's.", "atoms_in_the_cell": {"B": 80, "C": 20}, "structure": {"method": "A learned potential's quench, last relaxed in r²SCAN+rVV10 by our DFT code.", "cubic_cell_side_angstrom": 9.763, "positions_angstrom": {"B": [[2.68, 7.08, 1.29], [4.07, 4.98, 9.38], [5.23, 7.45, 6.72], [5.2, 2.78, 4.64], [7.5, 5.11, 7.09], [6.88, 6.14, 2.15], [2.69, 0.46, 4.71], [1.53, 7.94, 3.58], [2.63, 1.36, 2.91], [1.64, 8.97, 7.61], [4.49, 7.33, 4.99], [1.94, 6.08, 5.87], [0.5, 0.5, 7.43], [1.92, 6.1, 4.02], [6.2, 0.51, 6.23], [9.59, 2.95, 3.19], [9.2, 1.97, 7.5], [3.97, 9.0, 4.57], [4.84, 5.9, 4.05], [1.32, 2.22, 9.0], [8.02, 8.02, 7.36], [5.07, 2.58, 7.18], [1.65, 4.19, 1.26], [3.61, 6.79, 9.4], [9.37, 7.94, 6.17], [1.24, 5.04, 9.48], [1.16, 5.96, 1.21], [4.23, 0.38, 5.98], [8.0, 6.33, 0.08], [0.02, 2.3, 0.52], [6.59, 3.87, 7.93], [3.56, 6.89, 6.51], [8.82, 0.52, 8.43], [9.21, 5.4, 7.57], [7.68, 7.92, 5.64], [9.56, 7.19, 7.77], [1.15, 0.77, 0.33], [9.64, 0.68, 5.11], [5.43, 8.81, 5.43], [0.56, 9.34, 9.0], [8.44, 2.18, 9.14], [2.64, 5.42, 2.17], [3.16, 4.78, 3.85], [5.99, 1.65, 8.45], [3.48, 3.11, 4.2], [5.81, 4.04, 2.6], [5.58, 2.83, 0.16], [2.04, 0.74, 8.41], [5.05, 9.1, 7.33], [8.02, 0.83, 4.71], [2.9, 2.19, 8.82], [3.61, 4.2, 1.17], [8.97, 2.18, 5.79], [4.86, 4.15, 7.86], [9.43, 3.62, 4.78], [6.27, 4.74, 4.63], [2.68, 7.51, 5.06], [6.78, 6.8, 6.84], [8.91, 6.69, 4.95], [0.3, 6.3, 6.3], [2.59, 3.88, 9.54], [7.94, 6.47, 8.22], [7.96, 2.59, 4.1], [3.19, 9.46, 3.05], [4.4, 4.5, 5.06], [0.87, 1.51, 2.1], [1.79, 6.79, 9.47], [0.75, 2.16, 4.69], [7.34, 5.88, 5.41], [3.96, 2.48, 2.58], [3.33, 9.39, 7.5], [4.47, 2.44, 8.69], [4.18, 5.91, 1.28], [2.63, 5.48, 8.53], [1.82, 0.09, 1.83], [0.41, 5.33, 4.67], [0.21, 6.62, 3.51], [8.85, 5.07, 5.84], [4.04, 7.85, 8.02], [9.45, 1.22, 3.49]], "C": [[0.04, 3.06, 8.6], [4.93, 3.19, 1.6], [4.06, 4.73, 6.61], [5.49, 5.73, 2.44], [2.33, 8.41, 2.22], [5.21, 1.76, 5.9], [0.57, 3.11, 1.79], [2.87, 5.42, 6.95], [9.61, 6.29, 2.05], [6.52, 3.37, 3.9], [6.99, 9.35, 5.17], [2.32, 1.97, 4.52], [6.31, 0.21, 7.93], [7.63, 9.4, 8.0], [0.16, 4.45, 8.55], [1.72, 8.9, 4.88], [8.24, 6.26, 1.53], [6.98, 2.76, 9.03], [0.6, 9.19, 5.95], [0.93, 7.86, 8.64]]}}, "density": {"method": "It's an input.", "g_per_cm3": 1.97}, "pressure": {"method": "The static pressure at that density, in r²SCAN+rVV10 by our DFT code.", "known_error": "It was within 1.5 GPa of VASP's in 19 films. It depends on the quench, and isn't a prediction of a deposited film's stress.", "caution": "Some of these results are doubtful; see the notes after them.", "gpa": -10.7, "notes_on_the_results": {"caution": ["At this density the quenched network is strongly stretched, so the values below aren't those of a film that is free of stress."]}}, "thermal_conductivity": {"method": "Calculated by the harmonic theory of Allen and Feldman, in r²SCAN+rVV10 without spin, by our plane-wave PAW DFT code. That relaxed the cell's atoms again at its volume, to 0.003 eV/Å, and found its force constants by perturbation theory, at 500 eV and the k-point (¼, ¼, ¼). They were interpolated to 4×4×4 wavevectors. The long-ranged forces of the Born charges are left out in this cell, where the filled and empty levels at that k-point, which may be a defect's, lie within 0.5 eV, and the levels there are smeared by 0.05 eV. A mode's diffusivity sums its couplings to the others by the heat flux, and we gave that sum's delta function a Gaussian's standard deviation of 2.1 meV, which is four spacings of the lower half of the modes. The modes have Bose–Einstein statistics, and the structure is frozen at every temperature. Anharmonicity, the long free paths of sound waves, any electrons' heat and a film's interfaces are left out.", "known_error": "It failed its check, and can read far too low. For 17 films of silicon nitride, silicon and carbon at room temperature, it gave a median 0.7 of the measured value, and 0.4 to 1.0 for eight in ten. It told them apart no better than one constant does. Hydrogenated silicon came out at a third of the measured value, and a bulk diamond-like carbon at under a tenth. Three carbon films read 0.8 to 1.5 at room temperature, and 0.4 to 0.9 at 100 K.", "cautions": ["Some of these results are doubtful; see the notes after them."], "at_300_k_w_per_m_k": 1.42, "along_x_y_and_z_at_300_k_w_per_m_k": [1.53, 1.41, 1.33], "by_temperature_w_per_m_k": {"100 K": 0.43, "150 K": 0.746, "200 K": 1.03, "250 K": 1.25, "300 K": 1.42, "400 K": 1.65, "500 K": 1.79, "600 K": 1.87}, "notes_on_the_results": {"cautions": ["In this cell, halving or doubling the Gaussian changes the value at 300 K by 11%.", "In this cell, halving or doubling the Gaussian changes the value at 100 K by 30%."]}}, "run_times": ["r²SCAN+rVV10 relaxation, perturbation theory and Allen–Feldman sums in our DFT code (100 atoms): 307 s on 16 vCPUs (AMD EPYC)."]}